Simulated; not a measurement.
{"fragment": "RhF5", "formula": "RhF5", "face": "RhAl(110)", "about": "Part of a network of reactions for the thermal atomic layer deposition of RhAl on itself. The slab was cut from the crystal at rev-vdW-DF2's lattice (a = 2.990 Å), and is 6.4 Å thick, with its lowest 50% of atoms held and Al and Rh outermost. In rev-vdW-DF2 it had the lowest surface energy of 8 endings of 5 low-index faces that aren't polar, each in its smallest cell, at chemical potentials midway between those of the film's equilibria with its two neighbouring solids. In rev-vdW-DF2's tests of this slab with Cl, CO and an adatom, a finer k-mesh than the energies' moved an energy of adsorption by up to 0.04 eV (2.3%), a wider cell (where the site was the same) by 0.009 eV (0.5%), and more held layers by 0.06 eV (3.7%), where the percentages are of those energies' mean size.", "method": "Plane-wave PAW DFT. rev-vdW-DF2 made the structures and vibrations, from starts that learned potentials proposed, and r²SCAN+rVV10, optB88-vdW and RPBE are single points on those structures. optB88-vdW is close kin to rev-vdW-DF2, so their agreement shows little, and RPBE has no dispersion, so it binds large fragments too weakly. A star marks what is adsorbed. Each fragment is alone in its cell on a clean face, where a film that grows is crowded and rough. Energies are electronic, with no zero-point energy unless they say so. The slab is Al32Rh32, with its lowest 32 atoms held, in a cell of 1.01 nm² by 22.5 Å, with a dipole correction. Its k-mesh is 2×2 shifted for structures and 3×3 for energies, which are extrapolated from a Gaussian smearing of 0.2 eV. Each energy had a search for lower electronic states. rev-vdW-DF2's also tested for a magnet, and the other methods have spin only where it found one. Free molecules and solids were relaxed in rev-vdW-DF2 too, in cells and meshes of their own, and each method has one cutoff for them and the slab. Atoms count as bonded within 1.22 times the sum of their covalent radii plus 0.1 Å, and hollows of different stacking aren't told apart. Wavenumbers are with the slab held still, so by the reduced mass the stretch of a bond to one of its atoms is too low, by up to about half where that atom is much the lighter.", "search": "The learned potential PET-MAD relaxed 112 starts, which were made by docking it at random sites. It then tried 96 changes to the lowest. Another learned potential relaxed 144 more starts. DFT relaxed 4 of the proposed structures.", "known_errors": ["Against 9 binding energies of H, O and small molecules on Ru, Rh and Ir, derived from measurements, the mean absolute error was 0.33 eV (29% of the mean size) in rev-vdW-DF2, 0.49 (43%) in r²SCAN+rVV10, 0.33 (29%) in optB88-vdW and 0.29 (25%) in RPBE. In rev-vdW-DF2, all of them were too strong. RPBE's error is mostly that of NH₃ and two alkanes, which it binds too weakly or not at all. In rev-vdW-DF2, 7 differences between them of over 0.2 eV (0.61 on average) were 25% off, and 100% had the right sign. So rev-vdW-DF2 missed our pass mark (0.2 eV and 25%, with differences under 50% off and 85% right in sign). Trends between faces are barely tested. No measured case had a halogen, a precursor or a large ligand, or was on Mo or a compound.", "In all 26 whole reactions that were checked against tabulated enthalpies (of metal halides, carbonyls and RuO₄), all four methods put the way from the gaseous precursor to the film too far uphill, by a mean 1.6 to 1.9 eV a molecule (47% to 57% of the mean size). Their spread doesn't show this error, and how it's shared among the steps is unknown.", "A random 75 early fragments were searched again, about three times as hard and from another seed. In rev-vdW-DF2 that found a state over 0.1 eV lower (3% of a mean formation energy) in 6 of them, by at most 0.8 eV. The larger ones among them had had about 50 to 65 starts on PET-MAD, where later ones have 112."], "first_starts_that_became_something_else_on_PET-MAD": {"RhF4* + F*": 43, "RhF3* + 2 F*": 7, "RhF* + 4 F*": 4, "RhF2* + 3 F*": 2}, "adsorption_energy_eV": {"reaction": "RhF5(g) → RhF5*", "unpaired_electrons_in_the_gas": 2, "rev-vdW-DF2": -7.18, "r²SCAN+rVV10": -7.86, "optB88-vdW": -7.57, "RPBE": -6.04, "range": "1.82 eV, 25% of their mean size (0.68 eV without RPBE)", "signs": "agree"}, "formation_energy_eV": {"reaction": "Rh(solid) + 5 HF(g) → RhF5* + 2.5 H2(g)", "rev-vdW-DF2": -0.58, "r²SCAN+rVV10": -1.29, "optB88-vdW": -1.3, "RPBE": 0.35, "range": "1.65 eV, 188% of their mean size (0.72 eV without RPBE)", "signs": "differ, but only by RPBE's"}, "desorption": {"about": "Whole, by detailed balance with an ideal gas, assuming that every collision sticks with no barrier, on 15 sites a nm². It may react sooner. The adsorbate's atoms vibrate harmonically on a rigid slab, with imaginary modes and those under 50 cm⁻¹ raised to that, which understates the entropy of what is loosely bound.", "°C": [200, 300, 400], "rev-vdW-DF2_zero_point_change_on_adsorbing_eV": -0.03, "free_energy_of_adsorption_at_10_Pa_eV": {"rev-vdW-DF2": [-5.91, -5.66, -5.41], "r²SCAN+rVV10": [-6.59, -6.34, -6.09], "optB88-vdW": [-6.3, -6.05, -5.8], "RPBE": [-4.77, -4.51, -4.26]}, "log10_rate_constant_per_s": {"rev-vdW-DF2": [-59.2, -46.0, -36.8], "r²SCAN+rVV10": [-66.5, -52.0, -41.9], "optB88-vdW": [-63.4, -49.5, -39.7], "RPBE": [-47.0, -36.0, -28.2], "range": [19.5, 16.0, 13.7], "range_without_RPBE": [7.3, 6.0, 5.1]}}, "in_rev-vdW-DF2": {"bonded": "Rh to 1 Rh; F to 1 Al (×4)", "bonds_to_the_slab_Å": {"Rh1–Rh(s)": [2.51], "F2–Al(s)": [1.75], "F4–Al(s)": [1.75], "F5–Al(s)": [1.76], "F6–Al(s)": [1.76]}, "own_bonds_Å": {"Rh1–F2": 2.33, "Rh1–F3": 1.93, "Rh1–F4": 2.34, "Rh1–F5": 2.27, "Rh1–F6": 2.26}, "bader_charge_e": -2.69, "bader_charges_e": {"Rh1": 1.14, "F2": -0.83, "F3": -0.52, "F4": -0.83, "F5": -0.82, "F6": -0.82}, "work_function_eV": {"clean": 5.05, "with_it": 6.62}, "d_band_centre_of_the_bonded_atoms_when_clean_eV": -1.61, "moment_of_the_cell_μB": 2.32, "largest_move_of_a_slab_atom_Å": 0.27, "wavenumbers_cm-1": "50 62 77 79 89 112 125 136 142 152 203 235 258 447 450 479 482 545", "poses_and_their_eV_above_it_on_the_structures_mesh": [["Rh to 1 Rh; F to 1 Al (×4)", 0.0], ["Rh to 4 Al and 1 Rh; F to 1 Al (×4)", 0.15]], "structure_Å": "Rh1 0.00 0.00 2.19; F2 -0.59 2.24 1.95; F3 0.35 0.48 4.02; F4 2.32 0.19 1.94; F5 -2.25 -0.14 2.00; F6 0.62 -2.17 2.00; Rh(s) 0.04 0.06 -0.31; Al(s) -0.84 2.51 0.24; Al(s) 2.65 0.04 0.24; Al(s) -2.56 0.06 0.27; Al(s) 0.91 -2.39 0.27"}, "run_times": ["a search for a fragment's poses with the learned potential PET-MAD (70 atoms): 337 s on 16 vCPUs (AMD EPYC).", "relaxations with a learned potential, and not DFT (70 atoms): 26 s on one shared H100.", "rev-vdW-DF2 relaxation of a slab, 5 runs (64 to 70 atoms): 21 to 547 s each on 16 vCPUs (AMD EPYC, Intel Xeon).", "rev-vdW-DF2 single point on a slab, with a search for lower electronic states, 3 runs (64 to 70 atoms): 12 to 695 s each on 16 vCPUs (AMD EPYC, Intel Xeon).", "r²SCAN+rVV10 single point on a slab, with a search for lower electronic states, 2 runs (64 to 70 atoms): 55 to 776 s each on 16 vCPUs (AMD EPYC, Intel Xeon).", "optB88-vdW single point on a slab, with a search for lower electronic states, 2 runs (64 to 70 atoms): 19 to 223 s each on 16 vCPUs (AMD EPYC).", "RPBE single point on a slab, with a search for lower electronic states, 2 runs (64 to 70 atoms): 16 to 510 s each on 16 vCPUs (AMD EPYC, Intel Xeon).", "rev-vdW-DF2 force constants of an adsorbate by finite differences in the DFT code (70 atoms): 402 s on 16 vCPUs (AMD EPYC)."]}